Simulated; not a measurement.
{"formula": "FrRb3S2", "space_group": "P-4m2", "property": "spin–orbit splittings at the band edges", "method": {"name": "r²SCAN with spin–orbit coupling", "program": "dft", "known_error": "In our tests on 11 semiconductors with no atom heavier than tellurium, r²SCAN's split-off energies were typically 5% under the measured ones (in Carrier and Wei, arXiv:cond-mat/0403409), while its gaps are usually too narrow, and its spin splittings have had only one test against measurement (Sakano et al., arXiv:1205.3005)."}, "notes": ["The bands, and so the gap, were made self-consistent with spin–orbit coupling, with no atom moved.", "Coordinates of k are in the reciprocal axes of the conventional cell.", "The remaining notes are on the crystal's structure and ground state.", "Nearly all the compounds of Fr from which the hull is built are copies of like elements' compounds, so a missing competing phase is likelier than usual.", "The gap in r²SCAN+rVV10 is typically 20 to 30% too narrow, by our tests."], "structure": {"cell": {"a": 5.556, "c": 7.854}, "sites": [["Fr", "1a", 0, 0, 0], ["Rb", "1b", 0.5, 0.5, 0], ["Rb", "1c", 0.5, 0.5, 0.5], ["Rb", "1d", 0, 0, 0.5], ["S", "2g", 0, 0.5, 0.2617]], "relaxed_in": "r²SCAN+rVV10", "starting_structure": "a guess, made by putting other elements into another crystal's structure, with its cell estimated from like compounds, by learned potentials and a fit to DFT's volumes"}, "values": {"r²SCAN_gap_without_the_coupling_eV": 2.03, "r²SCAN_gap_with_the_coupling_eV": 2.0, "valence_top_at": "near k = (0.5, 0.46, 0)", "conduction_bottom_at": "Γ", "valence_spin_splitting_meV": 15, "valence_spin_splitting_coefficient_α_eV_Å": 0.16, "conduction_spin_splitting_meV": 0, "conduction_spin_splitting_coefficient_α_eV_Å": "under 0.05"}, "ground_state": {"method": "r²SCAN+rVV10", "program": "dft", "energy_above_hull_meV_per_atom": 20, "magnetic_order": "none"}, "notes_on_the_results": {"notes": ["Without the coupling, the valence edge at M has three levels within 159 meV. With it, the second pair of levels there lies 144 meV lower than the first, and the third 257 meV lower. The closest fit to one threefold level has a split-off energy of 146 meV. That doesn't count as a value, since without the coupling another level lies only 138 meV beyond them, and may be among those pairs.", "Without the coupling, the conduction edge isn't a threefold level that lies clear of the other bands, so it gets no split-off energy.", "Spins at the valence edge: the band's two branches lie 15 meV apart. The edge lies 0.047 Å⁻¹ from M, where time reversal makes them meet, and 3.5 meV higher than the band there. Near M they part by 2αk, with a linear coefficient α of 0.16 eV Å across [0 0 1] and next to nothing along it. The spins turn the opposite way to k as k goes round the point, in Dresselhaus's pattern. Their component along any one axis makes up at most 50% of their squared length, with each direction of k weighted by its splitting squared. Rashba's pattern makes up 0% of the spins' squared length, with the same weights.", "Spins at the conduction edge: the band's two branches lie within 1 meV of each other. Near Γ they have no splitting that is linear in k, or one with a coefficient under 0.05 eV Å."]}, "run_times": {"this_property": ["r²SCAN single point, 2 runs (6 atoms): 11 s (36 k-points) and 16 s (150 k-points) on 4 vCPUs (Intel Xeon).", "r²SCAN single point with band energies, 2 runs (6 atoms, 36 k-points): 4 s (bands at 8 k-points) and 14 s (bands at 49 k-points) on 4 vCPUs (AMD EPYC).", "r²SCAN+SOC single point with band energies (6 atoms, 36 k-points, with a search for the band edges over many further k-points): 34 s on 16 vCPUs (AMD EPYC).", "Together these used 12 vCPU-minutes."]}}